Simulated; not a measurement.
{"material": "amorphous Ge₂₈Sb₇Si₆Te₅₉", "nominal_atomic_percent": {"Ge": 28.0, "Sb": 7.0, "Si": 6.0, "Te": 59.0}, "how_its_cells_were_made": "A learned potential (a NEP) cooled 6 melts of about 100 atoms (starting temperature 1200 K) at 0.7 K/ps, under 0.3 GPa, and another, PET-MAD, annealed them. VASP, in r²SCAN+rVV10 without spin, then relaxed each glass's atoms and volume at 0 K. The melts were cooled under a load, which was chosen to bring six trial glasses near their measured densities. So fast a quench leaves more disorder than a real glass has, and the composition may really crystallise or unmix.", "cell": "Number 3 of 6. One cell's values scatter about the glass's.", "atoms_in_the_cell": {"Ge": 28, "Sb": 6, "Si": 6, "Te": 58}, "structure": {"method": "A learned potential's quench, last relaxed in r²SCAN+rVV10 by our DFT code.", "cubic_cell_side_angstrom": 14.731, "positions_angstrom": {"Ge": [[14.62, 0.45, 6.29], [10.83, 4.28, 1.33], [0.37, 10.12, 1.09], [13.3, 14.03, 1.57], [7.38, 12.01, 8.59], [3.39, 4.98, 7.64], [2.29, 13.08, 13.27], [7.8, 9.43, 5.38], [10.95, 7.92, 0.22], [0.25, 12.35, 8.8], [2.18, 14.04, 2.53], [4.97, 1.97, 6.49], [8.03, 10.63, 12.69], [9.17, 11.83, 1.94], [10.15, 5.18, 8.63], [13.51, 2.96, 13.1], [13.1, 1.07, 9.63], [5.89, 6.92, 13.2], [3.99, 5.14, 4.97], [2.56, 13.85, 6.94], [5.83, 1.86, 4.1], [13.51, 12.95, 12.65], [9.64, 7.01, 12.06], [1.81, 10.91, 4.68], [9.22, 1.57, 14.03], [12.51, 7.06, 3.08], [2.86, 4.72, 12.28], [10.04, 8.79, 8.16]], "Sb": [[11.48, 12.27, 8.2], [9.94, 2.6, 11.63], [12.99, 3.57, 5.05], [5.67, 0.24, 0.62], [8.91, 5.62, 5.07], [1.47, 8.38, 8.12]], "Si": [[1.81, 7.74, 3.88], [6.71, 14.58, 11.82], [2.72, 7.01, 11.62], [0.41, 4.99, 9.69], [8.58, 13.42, 4.84], [7.61, 8.53, 1.67]], "Te": [[13.71, 7.93, 0.66], [5.98, 10.29, 7.31], [1.08, 4.19, 14.06], [11.33, 1.62, 0.84], [12.06, 1.21, 7.26], [2.41, 3.44, 10.03], [7.81, 1.3, 10.14], [11.66, 4.93, 13.52], [5.96, 3.96, 7.82], [0.24, 7.14, 11.13], [11.74, 12.26, 14.69], [7.39, 2.78, 0.6], [14.03, 12.55, 6.36], [8.14, 6.9, 7.61], [13.3, 10.66, 9.79], [10.89, 12.87, 3.97], [6.09, 8.03, 3.62], [3.7, 12.57, 0.74], [14.39, 11.89, 2.84], [0.27, 0.0, 14.26], [7.11, 11.61, 3.9], [2.67, 11.55, 8.51], [4.58, 0.89, 12.79], [11.45, 7.38, 9.87], [7.95, 0.55, 3.18], [3.66, 12.92, 4.61], [7.24, 8.33, 11.31], [10.55, 2.37, 4.26], [2.63, 2.83, 5.74], [3.67, 8.42, 13.47], [6.15, 4.38, 3.54], [3.81, 1.64, 2.32], [14.27, 8.32, 4.73], [7.83, 6.45, 0.26], [13.41, 4.58, 2.37], [11.55, 14.52, 11.26], [8.38, 13.83, 13.59], [11.6, 5.99, 6.04], [10.78, 10.36, 6.13], [0.34, 5.81, 7.32], [0.73, 14.72, 9.89], [6.67, 10.41, 0.31], [0.87, 10.69, 13.35], [13.04, 3.72, 10.39], [8.38, 4.9, 10.97], [4.73, 0.08, 8.18], [14.34, 0.98, 3.63], [3.87, 7.47, 9.38], [3.29, 8.52, 5.83], [8.58, 14.04, 7.29], [9.41, 10.83, 9.83], [5.31, 4.34, 12.92], [2.27, 5.51, 2.95], [2.69, 9.58, 2.33], [8.85, 3.12, 6.39], [9.94, 9.24, 2.5], [5.83, 12.48, 10.72], [10.76, 9.93, 13.18]]}}, "density": {"method": "The volume that VASP's r²SCAN+rVV10 gave after the learned potential's quench.", "known_error": "It was about 4% under the measured density in 32 chalcogenide glasses and films.", "g_per_cm3": 5.37}, "thermal_conductivity": {"method": "Calculated by the harmonic theory of Allen and Feldman, in r²SCAN+rVV10 without spin, by our plane-wave PAW DFT code. That relaxed the cell's atoms again at its volume, to 0.003 eV/Å, and found its force constants by perturbation theory, at 300 eV and Γ. They were interpolated to 4×4×4 wavevectors, with the long-ranged forces of the Born charges. A mode's diffusivity sums its couplings to the others by the heat flux, and we gave that sum's delta function a Gaussian's standard deviation of 0.31 meV, which is four spacings of the lower half of the modes. The modes have Bose–Einstein statistics, and the structure is frozen at every temperature. Anharmonicity, the long free paths of sound waves, any electrons' heat and a film's interfaces are left out.", "known_error": "It usually reads low, and it failed its check on changes. For about 35 chalcogenide glasses and films at room temperature, it gave a median of about 0.75 of the measured value, and 0.6 to 1.15 for eight in ten. Most bulk selenides read about 0.7, as did Ge₂Sb₂Te₅, the best-measured film, while one laboratory's films and two Te-rich glasses mostly read high. It followed the changes among bulk Ge–Ga–Se glasses, but among like tellurides it did worse than assuming none. Other temperatures are unchecked, and many such glasses soften or crystallise below 600 K.", "at_300_k_w_per_m_k": 0.153, "along_x_y_and_z_at_300_k_w_per_m_k": [0.143, 0.157, 0.158], "by_temperature_w_per_m_k": {"100 K": 0.143, "150 K": 0.149, "200 K": 0.151, "250 K": 0.152, "300 K": 0.153, "400 K": 0.153, "500 K": 0.154, "600 K": 0.154}}, "dielectric_response": {"method": "Perturbation theory in r²SCAN+rVV10 by our DFT code, on one shifted k-point, with the ions' part from the harmonic modes at Γ. One soft mode can dominate that part in a cell.", "known_error": "These weren't checked against measurements, and defect levels in a quenched cell's gap can inflate them. In 99 chalcogenide cells the electronic constant was a median 6% above that of a method in VASP, and the static one 9%. In this cell, the program warned that the k-points may be too few for this response.", "electronic_dielectric_constant": 16.4, "static_dielectric_constant": 33.2, "mean_born_charges_e": {"Ge": 2.26, "Sb": 3.53, "Si": 1.81, "Te": -1.64}}, "run_times": ["r²SCAN+rVV10 relaxation, perturbation theory with a field and Allen–Feldman sums in our DFT code (98 atoms): 1,042 s on 16 vCPUs (AMD EPYC)."]}